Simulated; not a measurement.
{"formula": "Sr6RhBi2", "space_group": "P2_1/c", "property": "Bader charges", "method": {"name": "r²SCAN+rVV10, with Bader's analysis of the density", "program": "our DFT code", "known_error": "In our tests on over 100 crystals, our DFT code's and VASP's mean charges of an element differed by 0.01 e in the median, and by about 0.3 e at most, in perchlorates, where our DFT code's match a calculation with all the electrons."}, "notes": ["Sites are numbered by element in the order of the structure's list, and are given only where an element's atoms differ by 0.05 e or more.", "A Bader charge is not an oxidation state: in a salt it's usually smaller, and in an alloy it also counts how the atoms share the space.", "Our own script averages the atoms' charges, and gives any maximum of the density on a bond between two like atoms of a non-metal or metalloid to those atoms.", "The values leave out spin–orbit coupling.", "The remaining notes are on the crystal's structure and ground state.", "r²SCAN+rVV10 can give a metal moments that are too large, or that the real one lacks, and can choose the wrong order."], "caution": "Some of these results are doubtful; see the notes after them.", "values": {"mean_charges_e": null}, "structure": {"cell": {"a": 7.62, "b": 8.699, "c": 13.126, "beta": 124.98}, "sites": [["Sr", "4e", 0.1408, 0.0324, 0.2548], ["Sr", "4e", 0.2218, 0.7006, 0.0558], ["Sr", "4e", 0.3684, 0.1718, 0.0534], ["Rh", "2a", 0, 0, 0], ["Bi", "4e", 0.2853, 0.1003, 0.746]], "relaxed_in": "r²SCAN+rVV10", "starting_structure": "a calculated one from the Alexandria database"}, "ground_state": {"method": "r²SCAN+rVV10", "program": "our DFT code", "energy_above_hull_meV_per_atom": 82, "magnetic_order": "antiferromagnetic"}, "notes_on_the_results": {"notes": ["A run for this analysis departs from the ground state's: a moment differs by 0.16 μB. So one of the two isn't converged, or they are in different states. For that reason its figures, which follow, don't count as the crystal's values.", "Bader charges, in e, as each element's mean: Sr +1.15, Rh −2.24 and Bi −2.11.", "The density has maxima away from the nuclei, whose 0.44 electrons per formula unit belong to no atom.", "Where an element's atoms differ, their charges by site are: Sr1 +1.10, Sr2 +1.18 and Sr3 +1.17.", "The atoms' regions have mean volumes, in Å³, of: Sr 27.8, Rh 46.2 and Bi 66.1. They leave out 3% of the cell, where the density is under 0.001 electrons per bohr³ or belongs to no atom."]}, "run_times": {"this_property": ["Our DFT code, r²SCAN+rVV10 single point with Bader charges (36 atoms, 72 k-points, spin-polarised): 28 min on 32 vCPUs (Intel Xeon)."]}}